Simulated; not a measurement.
{"formula": "MgRh2Al2", "space_group": "P4/mbm", "property": "Bader charges", "method": {"name": "r²SCAN, with Bader's analysis of the density", "program": "our DFT code", "known_error": "In our tests on over 100 crystals, our DFT code's and VASP's mean charges of an element differed by 0.01 e in the median, and by about 0.3 e at most, in perchlorates, where our DFT code's match a calculation with all the electrons."}, "notes": ["A Bader charge is not an oxidation state: in a salt it's usually smaller, and in an alloy it also counts how the atoms share the space.", "Our own script averages the atoms' charges, and gives any maximum of the density on a bond between two like atoms of a non-metal or metalloid to those atoms.", "Electrons between the atoms, as in an electride, count as an atom's unless the density has a maximum there."], "structure": {"cell": {"a": 7.134, "c": 2.926}, "sites": [["Mg", "2a", 0, 0, 0], ["Rh", "4g", 0.1523, 0.6523, 0], ["Al", "4h", 0.3571, 0.8571, 0.5]], "relaxed_in": "r²SCAN", "starting_structure": "a calculated one from the Alexandria database"}, "values": {"mean_charges_e": {"Mg": 1.56, "Rh": -2.59, "Al": 1.81}, "mean_basin_volumes_Å3": {"Mg": 6.2, "Rh": 27.2, "Al": 7.0}}, "ground_state": {"method": "r²SCAN", "program": "our DFT code", "energy_above_hull_meV_per_atom": 76, "magnetic_order": "none"}, "run_times": {"this_property": ["Our DFT code, r²SCAN single point with Bader charges (10 atoms, 550 k-points): 25 s on 4 vCPUs (AMD EPYC)."]}}